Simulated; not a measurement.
{"formula": "Sr6NiPt", "space_group": "P-31c", "property": "orbital make-up of the electronic states", "method": {"name": "r²SCAN, with Löwdin's projections of the states", "program": "our DFT code", "known_error": "In our tests on 61 crystals, our DFT code and VASP agreed within 0.05 eV on a centre and 1 point on a share nine times in ten, but another choice of orbitals often changes a share by 10 to 60% of itself, and typically moves a centre by 0.1 eV, or by 0.3 for an early metal's d and 0.7 for a metal's p."}, "notes": ["Our DFT code projects the states on free atoms' orbitals, made orthogonal by Löwdin's method, and our own script averages over energy, so counts and shares are approximate.", "A shell's centre is the mean energy of the middle 80% of its filled states, over all its element's atoms, and its marks are the means around their 10% and 90% points. Its count includes its share of the bonds, so a formally empty shell has one too.", "Energies are from the Fermi level, and states are counted down to −12 eV. A shell may have gaps between its marks, so its centre is a mean and needn't be a level. Weight in a distant band can pull a mark far out, and the centre too.", "Densities of states are of both spins, and are converged to about 5%, except beside narrow peaks and in dips. Those at the Fermi level are averaged over about 0.1 eV, so beside a steep edge they take in its tail.", "The rest of the states lies in shells that aren't named, such as most elements' outer s, or in no orbital, as between the atoms. Most metals' empty p shells aren't projected on, so their neighbours' counts and shares take in part of that weight.", "The empty d shell of Sr is projected on for the shares, and not for the counts.", "The d shell of Sr is wide enough to take in part of the neighbours' states, so its weight at the Fermi level can be too high.", "These states are calculated without spin–orbit coupling, which would split Pt 5d."], "caution": "The crystal's structure or ground state is in some doubt; see the notes after the results.", "structure": {"cell": {"a": 7.38, "c": 14.22}, "sites": [["Sr", "12i", 0.0119, 0.3333, 0.1241], ["Ni", "2b", 0, 0, 0], ["Pt", "2c", "1/3", "2/3", 0.25]], "relaxed_in": "r²SCAN", "starting_structure": "a calculated one from the Alexandria database"}, "values": {"filled_shells": {"Ni 3d": {"electrons_per_atom": 9.2, "centre_eV": -1.28, "lower_mark_eV": -1.4, "upper_mark_eV": -1.1}, "Pt 5d": {"electrons_per_atom": 9.6, "centre_eV": -2.98, "lower_mark_eV": -3.1, "upper_mark_eV": -2.8}}, "states_at_the_fermi_level_per_eV_per_atom": 0.63, "mean_states_per_eV_per_atom_in_ranges_from_the_fermi_level": {"−1.5 to 0 eV": 1.38, "−0.3 to 0 eV": 0.64, "0 to 0.3 eV": 0.58, "0 to 1.5 eV": 1.02}, "shares_at_the_fermi_level_percent": {"Sr 4d": 68, "Ni 3d": 3, "Pt 5d": 1, "the rest": 27}, "states_at_the_fermi_level_per_eV_per_atom_of_its_element": {"Sr 4d": 0.57, "Ni 3d": 0.16, "Pt 5d": 0.061}}, "ground_state": {"method": "r²SCAN", "program": "our DFT code", "energy_above_hull_meV_per_atom": 56, "magnetic_order": "ferromagnetic", "kind_of_order_is_decided_in_this_method": false}, "notes_on_the_results": {"notes": ["Within 1.5 eV of the Fermi level the density of states, per eV and atom and averaged over about 0.1 eV, is highest (4.37) at −1.25 eV. It stays above half of that from −1.48 to −1.12 eV. Within 1.5 eV of the Fermi level it is lowest (0.40) at −0.55 eV.", "The remaining notes are on the crystal's structure and ground state.", "The magnetic order is undecided, since no order with opposed spins was tried. DFT often gives a metal weak moments that the real one lacks, so this one's may not be real."]}, "run_times": {"this_property": ["Our DFT code, r²SCAN single point with density of states, 4 runs (16 atoms, 108 k-points, 605-point k-mesh for the density of states, spin-polarised): 2.4 to 7.0 min each on 16 vCPUs (AMD EPYC), summing to 18 min.", "Of these, the runs added for the analysis of the shells (methods run: r²SCAN) used 2.2 vCPU-hours.", "Of these, the runs added for the analysis of the Fermi level (methods run: r²SCAN) used 2.6 vCPU-hours.", "A calculation may also rest on runs that weren't added for it."]}}